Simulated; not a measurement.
{"series": "W adatoms on Ge(100), with different endings", "what_changes": "the surface's ending", "about": "These values are gathered from the members' own records, and the series may have further members that aren't given here. A pair of members is compared in the methods that have both. The methods disagree on it if two put it in opposite orders, each by more than any stated margin, and it's otherwise too close to tell if one is within that margin. Signs are counted likewise. A percentage is null where the mean size is within the margin. Agreement between methods doesn't show that they're right.", "quantities": [{"quantity": "adsorption energy, in eV", "methods_and_checks": ["Plane-wave PAW in the DFT code. Sites and paths were searched on a learned potential that was corrected to each member's first method, and were converged in every semilocal one, while any hybrid's values are single points. An adsorption energy is from the clean slab and the free atom, and is negative where the atom binds. Against 26 measured adsorption energies of metal atoms, nearly all on metals, r²SCAN+rVV10's median error is 26% (0.53 eV; always guessing the measured median gives 15%), and it binds too strongly in 21. That misses our mark of 10%."], "members": [{"member": "Ge(100)-(2×1), with one H on each dimer atom", "note": "Its own record lists a doubt, and the adatom is only metastable on the surface. A rearranged structure has an adsorption energy of -5.07 eV in r²SCAN+rVV10. Its lowest site has opened a bond of the surface's caps.", "r²SCAN+rVV10": -4.176, "rev-vdW-DF2": -5.161, "PBEsol": -5.471, "HSE06+D3(BJ)": -4.087}, {"member": "bare Ge(100), with buckled dimers (p(2×2))", "note": "Its own record lists a doubt, and the adatom is only metastable on the surface. A rearranged structure has an adsorption energy of -6.44 eV in r²SCAN+rVV10.", "r²SCAN+rVV10": -5.473}]}]}